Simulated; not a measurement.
{"formula": "Ti2WZn", "space_group": "P4/mmm", "property": "optical response and colour of a metal", "method": {"name": "r²SCAN", "program": "dft", "known_error": "In our tests on 21 metals, its reflectance near 633 nm missed the measured one by 4 percentage points in the median, but by 19 to 28 in copper, TiN and AuAl₂, and in an earlier test by 38 in VN."}, "notes": ["The spectrum is that of independent particles, without local fields or spin–orbit coupling. The free electrons' damping isn't calculated, but taken as 0.1 eV. The transitions between bands are smeared by 0.1 eV, and their lifetimes, which would smooth peaks and dips, are left out.", "A reflectance is a flat surface's at normal incidence, and the colour is that of its mirror reflection in daylight. They and ε are means over polarisations. The film is free-standing and has that mean ε, and the sunlight is AM1.5G. The sphere is far smaller than the wavelength, and a value for a range is a mean over photon energy. The dip is the lowest clear local minimum from 390 to 750 nm, and its place is only rough.", "The lowest plasmon is taken as the first energy at which ε₁ rises through zero with an ε₂ under 2, or under 5 if that zero is sharp. The strongest peak of energy loss can lie far higher."], "values": {"unscreened_plasma_energy_of_free_electrons_eV": 4.54, "least_unscreened_plasma_energy_over_polarisations_eV": 3.9, "polarisation_of_plasmon_and_onset": "along c", "lowest_plasmon_eV": 6.27, "interband_onset_eV": null, "reflectance_percent": {"450 nm": 58, "550 nm": 57, "633 nm": 56, "650 nm": 56}, "permittivity_at_633_nm": {"ε1": 6.1, "ε2": 28}, "dip_in_reflectance": {"wavelength_nm": 690, "reflectance_percent": 55}, "interband_ε2": {"0.5 eV": 72, "0.75 eV": 34, "1 eV": 27, "1.25 eV": 27, "1.5 eV": 28, "2 eV": 28, "3 eV": 20, "5 eV": 9.4}, "colour_CIELAB": {"L*": 81, "a*": -1, "b*": -1, "C*": 2}, "sunlight_absorbed_by_an_opaque_piece_percent": 40, "daylight_through_a_10_nm_film_percent": 15, "width_of_hyperbolic_range_eV": 0.0, "absorption_of_a_small_sphere_in_water_um2_per_um3": {"400 to 700 nm": 11, "700 to 1350 nm": 4.6}, "mean_interband_ε2_from_800_to_2500_nm": 33}, "structure": {"cell": {"a": 4.33, "c": 3.302}, "sites": [["Ti", "2e", 0, 0.5, 0.5], ["W", "1a", 0, 0, 0], ["Zn", "1c", 0.5, 0.5, 0]], "relaxed_in": "r²SCAN", "starting_structure": "a calculated one from the Alexandria database"}, "ground_state": {"method": "r²SCAN", "program": "dft", "energy_above_hull_meV_per_atom": 78, "magnetic_order": "none"}, "notes_on_the_results": {"notes": ["The free electrons' plasma energy is 4.54 eV (3.9 across c and 5.6 along c). The plasmon is given for light polarised along c, where the crystal conducts best. That polarisation's ε₁ first rises through zero at 1.48 eV, but with an ε₂ of 26 that is too damped to count as a plasmon. The lowest zero that is sharp, or has little loss, is the plasmon at 6.27 eV. By axis, the lowest plasmons are: none under 8 eV (a zero at 0.98 eV is too damped) across c and 6.27 eV (a zero at 1.48 eV is too damped) along c.", "Up to 8 eV, the mean ε₂ of the transitions between bands has a local peak of 6.9 at 7.4 eV. For light polarised along c, the ε₂ of the transitions between bands is already over 1 at 0.3 eV, the lowest energy that is looked at, so no onset is given. A clear window, in which it stays under 1 just above the plasmon, is looked for only where the plasmon lies under 5 eV.", "The absorption of a small sphere of it in water has no strong, clear peak between 0.5 and 5 eV, but rises to 55 μm² per μm³ by 5 eV. The sphere's plasmon needs ε₁ near −3.5 and a small ε₂.", "From 6.28 eV to 6.99 eV, ε₁ is negative for one polarisation and positive for another, and that is the widest of several such stretches. But to count as hyperbolic it has to be larger in size than ε₂ in both, and no such range is 0.05 eV wide. Within that stretch it comes nearest at 6.68 eV, where ε is −1.7 + 4.2i across c and 2.5 + 7.1i along c."]}, "run_times": {"this_property": ["r²SCAN single point with independent-particle optics (4 atoms, 882 k-points, 441-point k-mesh for the optics, 61 bands, k·p interpolation between the k-points): 61 s on 4 vCPUs (Intel Xeon)."]}}